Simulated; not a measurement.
{"formula": "LiMnVF6", "space_group": "P321", "property": "lattice thermal conductivity", "of": {"temperature_K": 600}, "method": {"name": "the phonons' Boltzmann equation with three-phonon, four-phonon and isotope scattering but none by spins, and wave-like tunnelling between branches, on forces from r²SCAN+U", "program": "The DFT code, phono3py 4.13 and FourPhonon 1.3, with our own scripts for the force constants", "known_error": "In our tests near 300 K, some in PBEsol, crystals that were too anharmonic for this method or had imaginary modes came out at 0.3 to 4 times the measured value."}, "notes": ["The forces are those of the ferrimagnetic state that was calculated, at 0 K. Heat that the spins carry is left out, and so is their scattering of phonons. That scattering would lower the lattice's part, above all where the spins are disordered. In our test at 300 K, MnF₂, MnO and MnTe, and NiO and Fe₂O₃ with a U, came out at 0.7 to 1.4 times their measured conductivities, but Cr₂O₃ at 3.4 times.", "An element's sites are numbered in the order in which the structure lists them.", "Wavevectors q are in the reciprocal axes of the conventional cell.", "The remaining notes are on the crystal's structure and ground state.", "In our tests on five chlorides and bromides, the gap in r²SCAN with a U was up to 1.5 eV too narrow. We have tested no fluoride, whose gap may be several eV too narrow.", "r²SCAN+U can choose the wrong magnetic order, or give one to a crystal that really has none."], "caution": "Some of these results are doubtful; see the notes after them.", "values": {"conductivity_W_per_m_K": null}, "structure": {"cell": {"a": 8.702, "c": 4.65}, "sites": [["Li", "1a", 0, 0, 0], ["Li", "2d", "1/3", "2/3", 0.5066], ["Mn", "3e", 0.6457, 0, 0], ["V", "3f", 0.314, 0, 0.5], ["F", "6g", 0.1094, 0.5314, 0.2735], ["F", "6g", 0.107, 0.2206, 0.2421], ["F", "6g", 0.2184, 0.7787, 0.7255]], "relaxed_in": "r²SCAN+U (U = 1.7 eV on Mn and 1 eV on V)", "starting_structure": "a measured one from the Crystallography Open Database"}, "ground_state": {"method": "r²SCAN+U", "program": "dft", "energy_above_hull_meV_per_atom": 0, "magnetic_order": "ferrimagnetic", "kind_of_order_is_decided_in_this_method": false}, "notes_on_the_results": {"notes": ["The conductivity isn't settled, since at 600 K the calculated widths of its phonons are on average 9.1% of their frequencies, and we trust this perturbation theory only up to 8%. The fitted force constants give no imaginary phonon.", "The solution itself came to 2.05 W/(m K), as a mean over directions. That and the figures below may be far off, and count as no values. In our tests, crystals that were too anharmonic mostly came out at 0.4 to 0.9 times their measured conductivities, but CuI at 4 times. The force constants were fitted to the forces in 52 randomly displaced supercells, with Born charges found by perturbation theory with PBEsol+U, on the crystal as relaxed in that, with a U of 3.9 eV on Mn and 2.4 eV on V.", "By direction, the solution came to 1.96 W/(m K) in the plane of a and b, and 2.23 along c.", "The heat capacity is 3.49 MJ/(m³ K). In displacements as large as classical thermal motion's, the cubic forces are 28% of the harmonic ones. The strongest bonds set that figure, which says little of a loosely held atom. Over all the modes, most of which carry little heat, the phonons' widths are on average 9.1% of their frequencies. Four-phonon collisions make 12% of the scattering of those that carry the heat.", "Half of the heat is carried by phonons below 56 cm⁻¹, and nine tenths below 181, in a spectrum that reaches 619. Half is carried by free paths of over 8.8 nm, in modes that hold 0.53% of the heat capacity. Half is carried by phonons that are faster than 3.0 km/s, and half by those that live longer than 2.5 ps. These medians follow whichever modes still carry the heat, so more scattering can raise them.", "By frequency, in steps of 50 cm⁻¹ from zero, the shares of the heat are 32, 48, 7, 5, 2, 1 and 0%, with 5% above 350. By branch, counted from the lowest at each wavevector, the first 6 carry 31, 21, 23, 3, 3 and 2%, and the other 75 together 17%.", "These are the 8 modes with the largest shares of the heat on this mesh of 225 wavevectors, each with its number of equivalent wavevectors, its frequency, speed and lifetime, and their joint share: branch 3 at q = (1/5, 0, 0), ×6, 51 cm⁻¹, 5.6 km/s, 4.1 ps, 7.8%; branch 1 at q = (1/5, 0, 0), ×6, 26 cm⁻¹, 3.0 km/s, 12 ps, 6.3%; branch 3 at q = (0, 0, 1/9), ×2, 45 cm⁻¹, 5.5 km/s, 7.4 ps, 4.4%; branch 2 at q = (1/5, 0, 0), ×6, 32 cm⁻¹, 3.6 km/s, 5.2 ps, 4.2%; branch 1 at q = (0, 1/5, 1/9), ×6, 32 cm⁻¹, 2.7 km/s, 10 ps, 3.6%; branch 1 at q = (1/5, 0, 1/9), ×6, 32 cm⁻¹, 2.9 km/s, 8.6 ps, 3.6%; branch 3 at q = (1/5, 0, 1/9), ×6, 69 cm⁻¹, 5.2 km/s, 2.0 ps, 2.8%; branch 3 at q = (0, 1/5, 1/9), ×6, 73 cm⁻¹, 5.5 km/s, 1.8 ps, 2.8%. The modes nearest Γ also stand for the longer waves that the mesh misses, so their shares, and those of the lowest frequencies, depend on the mesh.", "It would be 7% higher without four-phonon scattering, the same with one isotope of each element, and the same by relaxation times. Tunnelling between modes gives 46% of it, or 0.95 W/(m K), which is left out of the shares of the heat above. Our own correction for the longest sound waves, which phono3py's mesh samples poorly, gives 10% of the conductivity. In grains of 100 nm, whose walls scatter every phonon, it is 1.91 W/(m K), or 93% as much. That includes 0.95 W/(m K) of tunnelling, which was calculated again with the walls' scattering added to the modes' widths. Of the heat in those grains, tunnelling aside, half is carried below 62 cm⁻¹ and nine tenths below 196, and the lowest three branches carry 72%. With tunnelling, the conductivity within such a grain is 1.82 W/(m K) along a, 1.82 along b and 2.07 along c. Tunnelling isn't calculated again for the mean values without four-phonon scattering and with one isotope of each element, but is held at 0.95 W/(m K).", "By the fitted force constants, the lowest optical mode at Γ is 108 cm⁻¹, with 79% of its kinetic energy on F (34% on F3 and 24% on F2) and 20% on V; and the lowest mode of the waves that double the cell, at M, is 64 cm⁻¹, moving the atoms mostly perpendicular to c, with 46% of its kinetic energy on F (19% on F1 and 19% on F3), 30% on Mn and 21% on V. A mode can be low because its atoms are heavy, so these shares needn't show which atom is held most loosely.", "At 600 K its phonons are strongly damped. Heat then also shifts their frequencies, which is left out, and can change the value by a third or more.", "A separate calculation of its harmonic spectrum, by frozen waves, found no imaginary mode at its own wavevectors.", "The remaining notes are on the crystal's structure and ground state.", "The magnetic order is undecided, since the lowest states are too close to rank with confidence."]}, "run_times": {"this_property": ["Drawing of randomly displaced supercells: 3 s on 4 vCPUs (Intel Xeon).", "r²SCAN+U single point, 56 runs (spin-polarised): from 33 s (81 atoms, 2×2×2 k-mesh) to 8.2 min (135 atoms, 2×2×2 k-mesh) on 16 vCPUs, summing to 2.5 h.", "PBEsol+U single point, 3 runs (27 atoms, spin-polarised): from 27 s (36 k-points) to 70 s (180 k-points) on 4 vCPUs, summing to 2.3 min.", "PBEsol+U search for the lowest filling of the orbitals (27 atoms, 16 k-points, spin-polarised, light settings): 2.6 min on 4 vCPUs (AMD EPYC).", "PBEsol+U relaxation (27 atoms, 36 k-points, spin-polarised, 6 steps): 95 s on 4 vCPUs (Intel Xeon Platinum 8488C).", "PBEsol+U single point with band energies, 2 runs (27 atoms, 180 k-points, spin-polarised): 99 s (bands at 20 k-points) and 2.1 min (bands at 56 k-points) on 4 vCPUs (Intel Xeon).", "PBEsol+U DFPT permittivity and Born charges with their ground state (27 atoms, 45 k-points, further k-points of its own for the field's response, spin-polarised): 1.9 min on 16 vCPUs (Intel Xeon).", "phono3py and FourPhonon, phonon Boltzmann transport with three-phonon scattering and randomly sampled four-phonon processes, after a fit of force constants to given forces (27 atoms, 225 three-phonon q-points): 3.5 min on 16 vCPUs (AMD EPYC).", "Together these used 42 vCPU-hours."]}}